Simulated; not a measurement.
{"formula": "Cs2Rb3Cl5", "space_group": "C2/m", "property": "relaxed structure and formation energy", "method": {"name": "r²SCAN+rVV10", "program": "dft"}, "notes": ["A learned potential took the relaxation's first steps, and DFT finished it. No distortion of lower symmetry was looked for, except any that an order of spins or orbitals brings, so the crystal may be unstable against one.", "The hull is built from a list of measured and predicted phases of these elements, in the same method. Most of those were relaxed by a learned potential and then loosely by DFT, which in a few left the potential's cell as it was.", "A label such as Rb1 counts that element's sites, in the structure's order.", "The formation energy is relative to bcc Cs, bcc Rb and Cl₂ molecules.", "Our list of phases has no other structure of this formula, so none was compared.", "The gap of a halide in r²SCAN+rVV10 is typically 25 to 35% too narrow, by our tests."], "structure": {"cell": {"a": 17.047, "b": 4.549, "c": 12.175, "beta": 126.64}, "sites": [["Cs", "4i", 0.1709, 0, 0.7696], ["Rb", "2a", 0, 0, 0], ["Rb", "4i", 0.3865, 0, 0.6259], ["Cl", "2d", 0, 0.5, 0.5], ["Cl", "4i", 0.2068, 0, 0.3043], ["Cl", "4i", 0.4037, 0, 0.0841]], "relaxed_in": "r²SCAN+rVV10", "before_relaxation": {"source": "a calculated one from the Alexandria database", "space_group": "C2/m", "cell": {"a": 17.225, "b": 4.775, "c": 12.312, "beta": 125.85}, "sites": [["Cs", "4i", 0.1744, 0, 0.7733], ["Rb", "2a", 0, 0, 0], ["Rb", "4i", 0.3851, 0, 0.6259], ["Cl", "2d", 0, 0.5, 0.5], ["Cl", "4i", 0.2049, 0, 0.3049], ["Cl", "4i", 0.4053, 0, 0.0882]]}}, "values": {"formation_energy_eV_per_atom": -2.251, "energy_above_hull_meV_per_atom": 54, "cohesive_energy_eV_per_atom": 3.31, "band_gap_eV": 5.09, "gap_is_direct": true, "least_direct_gap_eV": 5.09, "density_g_per_cm3": 3.07, "volume_Å3_per_atom": 37.88, "magnetic_order": "none", "dimensions_of_bonding": 3, "is_polar": false, "nearest_neighbours_Å": {"Rb–Cl": 3.1, "Cs–Cl": 3.5}, "neighbours": {"Cs": "7 Cl at 3.50 to 3.61 Å", "Rb1": "6 Cl (2 at 3.25 and 4 at 3.31 Å) [RbCl₆ octahedron, angles 87 to 93°]", "Rb2": "5 Cl at 3.10 to 3.22 Å", "Cl1": "2 Rb at 3.10 Å (180° apart) and 4 Cs at 3.61 Å", "Cl2": "4 Rb (2 at 3.17, 1 at 3.22 and 1 at 3.25 Å) and 2 Cs at 3.55 Å", "Cl3": "3 Rb (1 at 3.19 and 2 at 3.31 Å) and 3 Cs (1 at 3.50 and 2 at 3.56 Å)"}, "lowest_mixture_of_other_formulas": [{"formula": "RbCl", "space_group": "Pm-3m", "share_of_atoms": 0.6, "formation_energy_eV_per_atom": -2.282, "structure_is_from": "the Materials Project"}, {"formula": "CsCl", "space_group": "Pm-3m", "share_of_atoms": 0.4, "formation_energy_eV_per_atom": -2.341, "structure_is_from": "the Materials Project"}], "energy_above_that_mixture_meV_per_atom": 54}, "notes_on_the_results": {"notes": ["The RbCl in the mixture lies 5 meV per atom below its usual form, which is in space group Fm-3m (COD 9009736).", "The relaxed crystal is itself among the listed phases, one from Alexandria.", "No moments survive from a start with parallel spins.", "The band gap is direct, at Γ."], "on_the_method": {"known_error": "On compounds with a large volume per atom in our tests, it missed measured formation enthalpies by 0.06 eV per atom and volumes by 1.7% on average. Its competing phases and elements may have used any of our builds. Put on one zero, their energies agreed within 0.13 meV per atom in nine of ten, but about one magnetic run in fifty ended in another state."}}, "run_times": {"relaxation_and_ground_state": ["The learned potential PET-MAD, first guess at the structure, which DFT may not use (10 atoms): 14 s on 4 vCPUs (AMD EPYC).", "r²SCAN+rVV10 single point (10 atoms, 24 k-points, spin-polarised): 15 s on 4 vCPUs (Intel Xeon).", "r²SCAN+rVV10 relaxation, 2 runs (10 atoms): 10 s (24 k-points, 6 steps) and 14 s (120 k-points, 2 steps) on 16 vCPUs (Intel Xeon).", "r²SCAN+rVV10 single point with band energies (10 atoms, 30 k-points, bands at 63 k-points): 7 s on 16 vCPUs (Intel Xeon).", "r²SCAN+rVV10 single point with band energies (10 atoms, 30 k-points, bands at 5 k-points): 12 s on 4 vCPUs (Intel Xeon).", "Together these used 11 vCPU-minutes."]}}